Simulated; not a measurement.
{"formula": "Cs2Fe(CO3)2", "space_group": "C2/m", "property": "refractive index and optical absorption", "method": {"name": "r²SCAN+U by independent particles, moved to HSE06's gap, without excitons, local fields, phonons or spin–orbit coupling", "program": "dft", "known_error": "We have no test on magnets, and in our tests on 54 other crystals with direct gaps over 1.2 eV, it missed the refractive index measured below the gap by 3% on average."}, "notes": ["In a magnet one shift for all transitions is crude, and those within an ion's own shell, which colour many such crystals, are missing.", "The onsets share the error of HSE06's gap. In our tests on 44 magnetic insulators of 3d metals, HSE06 missed the measured gap, mostly an edge of absorption, by 0.7 eV on average, and was usually too wide.", "The remaining notes are on the crystal's structure and ground state.", "In our tests on oxides, the gap in r²SCAN with a U missed measured ones by 0.5 eV on average, and was about as often too wide as too narrow.", "r²SCAN+U can choose the wrong magnetic order, or give one to a crystal that really has none.", "With a U, an order of the d orbitals can distort a crystal far more than it really does."], "structure": {"cell": {"a": 9.209, "b": 5.428, "c": 7.545, "beta": 115.13}, "sites": [["Cs", "4i", 0.2207, 0, 0.6478], ["Fe", "2a", 0, 0, 0], ["C", "4i", 0.3812, 0, 0.169], ["O", "4i", 0.2453, 0, 0.1838], ["O", "8j", 0.0498, 0.2936, 0.8303]], "relaxed_in": "r²SCAN+U (U = 2.5 eV on Fe)", "starting_structure": "a calculated one from the Open Quantum Materials Database"}, "values": {"refractive_index_at_long_wavelengths": 1.7, "electronic_permittivity": 2.9, "refractive_index_at_589_nm": 1.72, "refractive_index_at_589_nm_by_polarisation": {"perpendicular to the ab plane": 1.62, "along a": 1.77, "along b": 1.78}, "birefringence_at_long_wavelengths": 0.149, "birefringence_at_589_nm": 0.16, "abbe_number": 47, "onset_of_direct_absorption_at_1_per_μm_eV": 5.19, "onset_above_band_gap_eV": 1.17, "onset_of_direct_absorption_at_10_per_μm_eV": 5.35, "direct_absorption_at_589_nm_per_μm": 0, "efficiency_of_an_ideal_solar_cell_0.5_μm_thick_by_direct_absorption_percent": 0.0}, "ground_state": {"method": "r²SCAN+U", "program": "dft", "energy_above_hull_meV_per_atom": 47, "magnetic_order": "antiferromagnetic"}, "notes_on_the_results": {"notes": ["Every transition is moved up by 0.79 eV, which makes the least direct gap 4.02 eV, as in HSE06. That is also its band gap.", "The transition across r²SCAN+U's least direct gap is forbidden or nearly so: its Kane energy 2|p|²/m is under 0.01 eV. No transition at that point up to 3.0 eV higher has a mean Kane energy of 1 eV.", "Direct absorption that is under 1 per μm, but can still matter in a thick piece, begins at the least direct gap of 4.02 eV.", "The polarisations' onsets lie close together: their spread, from where one reaches 1 per μm to where all do, is 0.05 eV.", "Up to 11 eV, the mean ε₂, smoothed by 0.1 eV, has peaks of 0.57 at 5.4 eV, 1.4 at 6.7 eV, 2.3 at 8.3 eV and 2.4 at 9.9 eV.", "The remaining notes are on the crystal's structure and ground state.", "The crystal's relaxation began in space group R-3m with 11 atoms in the primitive cell, and didn't keep that symmetry."]}, "run_times": {"this_property": ["HSE06 single point with band energies (22 atoms, 18 k-points, bands at 7 k-points, spin-polarised): 1.7 min on 16 vCPUs (Intel Xeon).", "r²SCAN+U single point with independent-particle optics (22 atoms, 120 k-points, 159 bands, k·p interpolation between the k-points, spin-polarised): 2.5 min on 16 vCPUs (Intel Xeon).", "r²SCAN+U single point with independent-particle optics (22 atoms, 120 k-points, 1 k-point for the optics, 46 empty bands, spin-polarised): 1.9 min on 16 vCPUs (Intel Xeon).", "Together these used 97 vCPU-minutes."]}}